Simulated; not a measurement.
{"formula": "OsO2", "space_group": "P4_2/mnm", "property": "relaxed structure and ground state", "method": {"name": "optB88-vdW", "program": "VASP 6.6.1", "in_general": "The crystal is relaxed with density functional theory in VASP, a plane-wave PAW code, using optB88-vdW, a nonlocal van der Waals functional, with spin. DFT starts from a learned potential's guess (PET-MAD or PET-OMat) where that lies near the starting structure, and from the starting structure too where the guess goes far. A few collinear magnetic orders are tried wherever a moment survives, and the relaxation keeps the starting symmetry unless such an order lowers it. All this is at 0 K, for perfectly ordered crystals, without zero-point energy, spin–orbit coupling or a Hubbard U. VASP gives the energies, forces and stresses, and our own optimiser moves the atoms and the cell, with the stress corrected for the finite cutoff."}, "structure": {"cell": {"a": 4.499, "c": 3.22}, "sites": [["Os", "2a", 0, 0, 0], ["O", "4f", 0.3084, 0.3084, 0]], "relaxed_in": "optB88-vdW", "starting_structure": "a measured one from the Crystallography Open Database", "before_relaxation": {"space_group": "P4_2/mnm", "cell": {"a": 4.5, "c": 3.184}, "sites": [["Os", "2a", 0, 0, 0], ["O", "4f", 0.3081, 0.3081, 0]]}}, "values": {"volume_Å3_per_atom": 10.86, "density_g_per_cm3": 11.32, "formation_energy_eV_per_atom": -1.15, "band_gap_eV": 0.0, "magnetic_order": "none"}, "measured": ["Measured at an unlisted temperature: a = 4.500 Å and c = 3.184 Å (Baur and Khan, Acta Crystallographica B, 1971; COD 9007542). The relaxed volume is 1.1% larger. In the measured cell, the relaxed fractional coordinates put every atom within 0.01 Å of its measured place."], "notes_on_the_results": {"notes": ["Relaxed OsO₂: space group P4_2/mnm, 6 atoms in the primitive cell, 10.86 Å³ per atom, 11.32 g/cm³", "Neighbours: Os has 6 O (2 at 1.96 and 4 at 2.02 Å) [OsO₆ octahedron, angles 74 to 106°]. O has 3 Os (1 at 1.96 and 2 at 2.02 Å). The shortest Os–Os distance is 3.22 Å.", "Formation energy: −1.150 eV per atom, from hcp Os (space group P6_3/mmc) and O₂ molecules.", "Magnetism: no moments. No lower state came from starting with parallel or opposed spins.", "Band gap (optB88-vdW): none, so it is a metal. The density of states at the Fermi level, averaged over about 0.1 eV, is 0.44 per eV per atom."]}, "run_times": {"this_calculation": ["VASP, optB88-vdW single point, 10 runs: from 14 s (6 atoms, 200 k-points, light settings) to 2.2 min (12 atoms, 96 k-points, spin-polarised, light settings) on 16 vCPUs, summing to 8.8 min.", "The learned potential PET-OMat, finite-difference Hessian to precondition DFT's relaxation, 2 runs (6 atoms): 8 to 9 s each on 4 vCPUs (AMD EPYC).", "VASP, optB88-vdW relaxation, 2 runs (6 atoms): 83 s (300 k-points, 4 steps) and 1.7 min (686 k-points, 3 steps) on 16 vCPUs (Intel Xeon).", "VASP, optB88-vdW single point with band energies (6 atoms, 648 k-points, bands at 176 k-points): 53 s on 16 vCPUs (AMD EPYC).", "Together these used 3.4 vCPU-hours."]}}